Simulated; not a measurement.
{"formula": "La7Ir2Te2", "space_group": "Imm2", "property": "electric field gradients and quadrupole couplings", "method": {"name": "r²SCAN", "program": "dft", "known_error": "These runs use the DFT code's usual PAW data, as the ground state did."}, "notes": ["The gradients are for atoms at rest. Vzz is the tensor's principal value of largest size. A coupling is the size of eQVzz/h, for the isotope's tabulated quadrupole moment Q (Stone, IAEA, INDC(NDS)-0833, 2021). A site's number counts its element's sites in the structure's order.", "Spin–orbit coupling is left out, which can move the gradients at and beside Ir and Te. In our tests it moved some heavy elements' by next to nothing, and Bi's in Bi₂Se₃ by over half.", "The gradients are those of the magnetic state, whose order, uneven filling of the orbitals or slight distortion can give a site a gradient or an asymmetry that the structure's symmetry forbids. Where it makes a site's atoms differ, the largest is given. An NQR line leaves out the hyperfine field of that order, which would split it."], "caution": "The crystal's structure or ground state is in some doubt; see the notes after the results.", "structure": {"cell": {"a": 4.115, "b": 16.745, "c": 10.104}, "sites": [["La", "2a", 0, 0, 0], ["La", "4d", 0, 0.1317, 0.4102], ["La", "4d", 0, 0.3165, 0.6091], ["La", "4d", 0, 0.354, 0.2674], ["Ir", "4d", 0, 0.2418, 0.9057], ["Te", "2a", 0, 0, 0.6621], ["Te", "2b", 0, 0.5, 0.7568]], "relaxed_in": "r²SCAN", "starting_structure": "a calculated one from the Open Quantum Materials Database"}, "values": {"sites": {"La1": {"Vzz_1e21_V_per_m2": 10.2, "asymmetry": 0.18, "isotope": "139La", "quadrupole_coupling_size_MHz": 50.8, "highest_NQR_line_MHz": 10.9}, "La2": {"Vzz_1e21_V_per_m2": 8.85, "asymmetry": 0.59, "isotope": "139La", "quadrupole_coupling_size_MHz": 44.1, "highest_NQR_line_MHz": 9.1}, "La3": {"Vzz_1e21_V_per_m2": -2.41, "asymmetry": 0.74, "isotope": "139La", "quadrupole_coupling_size_MHz": 12.0, "highest_NQR_line_MHz": 2.42}, "La4": {"Vzz_1e21_V_per_m2": 12.5, "asymmetry": 0.05, "isotope": "139La", "quadrupole_coupling_size_MHz": 62.1, "highest_NQR_line_MHz": 13.3}, "Ir": {"Vzz_1e21_V_per_m2": 24.8, "asymmetry": 0.57, "Vzz_axis": "along a", "isotope": "191Ir", "quadrupole_coupling_size_MHz": 489, "highest_NQR_line_MHz": 258}, "Te1": {"Vzz_1e21_V_per_m2": -8.74, "asymmetry": 0.04}, "Te2": {"Vzz_1e21_V_per_m2": 4.18, "asymmetry": 0.59}}}, "ground_state": {"method": "r²SCAN", "program": "dft", "energy_above_hull_meV_per_atom": 57, "magnetic_order": "ferromagnetic", "kind_of_order_is_decided_in_this_method": false}, "notes_on_the_results": {"notes": ["By Löwdin's projections in the DFT code, Ir's d orbitals hold 8.05 electrons, and dxy + dx²−y² − (dxz + dyz)/2 − dz² is 0.00, with z along the axis of Vzz. These counts move charge from anions to cations, so they compare only between sites with like neighbours, and to about 0.03 electron. A positive imbalance makes Vzz more positive, but uneven p orbitals, which aren't counted, often outweigh it.", "The gradient at Ir is less sure than the known error says.", "At La1, La2, La3, La4, Te1 and Te2, a coarser mesh of k-points may change the gradient by up to a quarter, or by 0.04 × 10²¹ V/m² where it is small.", "The remaining notes are on the crystal's structure and ground state.", "The magnetic order is undecided, since no order with opposed spins was tried. DFT often gives a metal weak moments that the real one lacks, so this one's may not be real."]}, "run_times": {"this_property": ["r²SCAN single point with electric field gradients (11 atoms, 540 k-points, spin-polarised): 2.4 min on 16 vCPUs (AMD EPYC).", "r²SCAN single point with electric field gradients on a coarser k-mesh as a check (11 atoms, 288 k-points, spin-polarised): 8.6 min on 4 vCPUs (Intel Xeon).", "r²SCAN single point, 2 runs (11 atoms, 288 k-points, spin-polarised): 1.7 to 3.2 min each on 16 vCPUs (AMD EPYC).", "Together these used 2.5 vCPU-hours."]}}